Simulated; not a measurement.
{"material": "amorphous SiO₂/largely crystalline HfO₂ with an oxide layer of 75% Dy and 25% Sr", "family": "dipole layers between amorphous silica and largely crystalline hafnia", "design": {"dopant": "Dy", "codopant": "Sr", "share": 25}, "added_cations_1e14_per_cm2": {"Dy": 5.44, "Sr": 1.81}, "method": "Learned potentials made this structure. NEP89 quenched the two films, and PET-MAD relaxed them, and then, with every mass set to 25 u, melted the middle of the stack at 5000 K, held it at 3200 K for 4.5 ps, cooled it to 1400 K in 9 ps and then to 100 K, and relaxed it. r²SCAN in our DFT code at 500 eV (PAW, Γ point, dipole correction) then relaxed it for up to 12 steps, towards 0.12 eV/Å. Atoms tagged 0 stayed where the potentials put them, and those tagged 2 moved as one body. The undoped stacks' and crystalline oxides' values were calculated beforehand in our DFT code, with the same PAW files. A threshold shift is the vacuum step of a blank, which is the same stack with a layer of HfO₂, less this stack's. The learned potential is poor for open 4f shells, so it melted Y in place of Dy, and only the DFT relaxation tells the two apart. There Dy is trivalent, with its 4f electrons held in the core, so their levels are left out of the gap.", "check_against_measurements": "This method missed its check: for six elements, differences between mean shifts were 0.32 V off, where 0.25 was allowed and predicting no change gives 0.44. That supports a large change's direction, and not its size. The other quantities are unchecked. Measured with Dy alone, in other stacks: about −0.25 V from a 1 nm cap, of which an unknown share reached the interface (Van Elshocht et al., Journal of Vacuum Science and Technology B 27, 209, 2009). Measured with Sr alone, in other stacks: the most negative of five caps of unknown dose (Kirsch et al., Applied Physics Letters, 2008), whose shifts were 0.25 to 0.6 V in size (Sivasubramani et al., VLSI Symposium 2007).", "limits": "There is no silicon channel, gate metal or fixed charge, and the layer was put at the interface by hand. The potentials have no explicit long-range electrostatics. PET-MAD's energies favour large dipoles more than r²SCAN's do, so it probably exaggerates differences between layers. The slab's free faces can set its gap. The melt's height is fixed by an assumed volume for each oxide, which the added thickness mostly repeats.", "note": "This is one small glass. Its step scatters from glass to glass by 0.6 to 1.2 V, depending on the layer, so only the mean of many is a prediction. A state's shares are as our DFT code divides it among the atoms, and another division would give other shares.", "caution": "Some of these results are doubtful; see the notes after them.", "zero_of_the_shifts": "The blank only adds HfO₂ to HfO₂, which should shift nothing, yet its vacuum step lies 0.26 ± 0.05 V from that of the stack with no layer, for an unknown cause. So the zero of these shifts is unsure by about that much, and those from the blank were mostly more negative than the measured ones.", "threshold_shift_of_all_cells_V": {"mean": -0.654, "standard_error": 0.077, "cells": 128, "mean_from_the_stack_with_no_layer": -0.39}, "r2SCAN": {"vacuum_step_hafnia_less_silica_eV": -0.883, "slab_gap_eV": 4.111, "highest_filled_state_shares": {"O": 0.95, "Si": 0.0, "Hf": 0.03, "Dy": 0.01, "Sr": 0.0}, "lowest_empty_state_shares": {"O": 0.48, "Si": 0.0, "Hf": 0.51, "Dy": 0.01, "Sr": 0.01}, "threshold_shift_V": -0.893, "largest_force_left_eV_per_angstrom": 0.056, "dopants": {"Dy": {"effective_coordination_number": 5.1, "oxygen_bond_angstrom": 2.232, "share_of_its_oxygens_on_Si": 0.74, "share_of_its_oxygens_on_Hf": 0.35}, "Sr": {"effective_coordination_number": 4.45, "oxygen_bond_angstrom": 2.504, "share_of_its_oxygens_on_Si": 0.5, "share_of_its_oxygens_on_Hf": 0.5}}, "Si_O_Si_bridges": 39, "oxygens_on_one_Si": 18, "O_O_bonds": 0}, "structure_from_the_learned_potentials": {"cell_angstrom": [10.5, 10.5, 30.0], "elements": "O O Si O Si Si Si O O O O Si O O O O O O O Si O Si O Si O Si Si O O Si O Si O O O O O Si O O Si O Si Si O O Si O O O O Si Si O O O Si O Si O O O O O O O O Si O Si Si O O O O O Hf O O Hf Hf Hf O O Hf O O O O O Hf O O Hf Hf Hf Hf O O O O O Hf O Hf O O O Hf O O O O O O O Hf Hf Hf Hf Hf O Hf Hf O O O O O O Hf O O Hf O O O Hf O O Hf O O O O O Dy Sr O Dy O O O O O O O Dy Dy Sr Dy Dy O", "tags": "1010111001001001011010101001001001000011101110100000010011100111011000101121211111112112222112121211112112212112222211111121211111112111122111111111111111111111111", "positions_angstrom": [[3.572, 1.323, 10.188], [4.858, 1.587, 7.836], [5.008, 6.909, 9.733], [4.294, 5.002, 6.915], [10.014, 1.208, 10.921], [2.312, 1.387, 11.228], [1.03, 5.464, 16.569], [9.667, 4.363, 6.319], [8.791, 8.791, 8.463], [1.009, 0.912, 10.396], [9.619, 6.216, 7.983], [8.195, 3.984, 6.94], [4.357, 6.02, 10.87], [8.882, 0.385, 5.368], [7.023, 5.058, 6.584], [9.667, 2.82, 10.58], [2.601, 3.229, 6.103], [1.846, 8.449, 11.616], [6.985, 2.508, 10.633], [2.325, 1.642, 6.204], [7.91, 6.178, 13.688], [7.65, 1.052, 6.214], [10.135, 4.647, 16.493], [9.894, 7.629, 8.719], [4.302, 8.859, 12.425], [5.708, 5.776, 7.172], [1.197, 8.036, 6.443], [6.189, 4.429, 12.938], [0.794, 8.129, 8.041], [0.125, 5.529, 6.889], [5.862, 8.11, 10.401], [8.999, 10.402, 8.468], [2.305, 1.253, 7.807], [10.208, 8.51, 13.015], [0.942, 1.291, 5.461], [7.701, 0.554, 7.766], [5.988, 5.991, 8.759], [3.509, 1.893, 8.714], [6.011, 0.074, 11.114], [6.799, 8.737, 12.873], [0.421, 7.647, 11.778], [0.524, 9.231, 5.591], [5.771, 9.073, 11.705], [2.762, 9.289, 12.659], [9.838, 0.964, 12.459], [8.339, 3.732, 8.537], [2.519, 3.661, 14.572], [3.242, 3.494, 8.723], [4.696, 9.592, 7.28], [5.389, 7.23, 6.51], [7.774, 2.646, 6.161], [4.857, 0.524, 6.579], [4.173, 8.086, 7.188], [8.177, 4.811, 11.154], [3.883, 7.493, 8.681], [3.593, 0.827, 5.595], [8.197, 3.492, 10.157], [2.596, 0.393, 12.448], [7.76, 4.85, 12.805], [1.544, 5.079, 7.549], [6.196, 0.616, 5.68], [7.078, 1.34, 13.182], [2.097, 2.953, 11.553], [10.128, 7.606, 10.336], [0.556, 6.672, 5.822], [9.018, 0.351, 10.002], [0.641, 6.126, 12.228], [10.387, 0.167, 5.948], [2.803, 8.039, 6.327], [2.924, 4.26, 7.318], [6.268, 1.522, 11.796], [10.269, 0.291, 7.558], [5.105, 2.782, 21.363], [8.692, 1.049, 21.818], [6.15, 4.503, 22.808], [6.109, 8.1, 18.935], [1.875, 6.249, 23.785], [8.694, 7.124, 17.952], [7.379, 2.888, 15.855], [1.869, 6.351, 19.883], [2.317, 9.695, 19.841], [3.968, 4.01, 17.326], [3.31, 1.066, 20.12], [9.059, 1.585, 17.788], [9.56, 1.0, 23.563], [0.576, 9.818, 16.552], [7.228, 10.414, 20.25], [6.148, 1.002, 22.816], [8.346, 2.75, 23.91], [3.204, 8.001, 23.747], [7.038, 6.255, 22.19], [2.621, 2.69, 21.94], [2.361, 9.038, 14.22], [1.875, 9.746, 23.789], [4.149, 7.938, 21.928], [7.038, 2.751, 22.19], [1.872, 2.551, 19.852], [8.344, 6.244, 23.905], [3.404, 2.4, 15.074], [10.348, 2.992, 19.857], [7.658, 6.182, 20.205], [0.637, 6.784, 15.66], [9.562, 4.501, 23.55], [0.807, 8.215, 19.805], [7.105, 2.476, 17.765], [3.2, 0.998, 23.736], [0.123, 2.742, 22.847], [2.743, 4.462, 20.159], [7.038, 9.752, 22.193], [8.52, 4.404, 21.813], [5.084, 6.206, 21.398], [8.344, 9.746, 23.916], [0.122, 6.248, 22.849], [0.122, 9.746, 22.858], [6.148, 8.002, 22.817], [0.835, 4.496, 24.623], [4.058, 4.484, 21.869], [4.158, 1.046, 21.953], [0.538, 8.619, 14.998], [9.253, 1.031, 19.825], [6.559, 6.302, 18.258], [10.346, 5.879, 19.989], [9.56, 8.001, 23.559], [8.908, 4.418, 19.8], [3.202, 4.502, 23.735], [9.132, 0.681, 15.217], [3.28, 7.841, 20.061], [8.579, 8.117, 21.717], [6.885, 0.175, 17.477], [0.803, 0.642, 19.826], [8.938, 10.125, 16.932], [5.052, 9.723, 21.222], [0.835, 1.001, 24.632], [5.693, 9.922, 18.953], [3.7, 9.836, 18.325], [2.294, 4.651, 15.898], [2.646, 9.713, 21.898], [1.874, 2.747, 23.783], [0.834, 7.995, 24.63], [7.678, 2.625, 20.002], [9.32, 7.732, 19.719], [2.588, 6.285, 21.935], [5.138, 2.401, 17.647], [4.867, 5.299, 18.465], [4.95, 4.504, 15.697], [8.885, 3.819, 13.422], [9.49, 2.777, 15.295], [5.402, 6.515, 14.239], [0.988, 3.246, 14.197], [5.617, 2.841, 14.485], [3.26, 4.556, 13.453], [6.591, 6.689, 16.322], [1.738, 5.916, 17.931], [8.952, 8.636, 15.411], [7.702, 4.44, 18.144], [4.902, 2.211, 12.307], [2.362, 2.734, 17.958], [4.081, 4.067, 11.555], [0.295, 4.077, 12.272], [2.696, 0.675, 16.609], [8.451, 10.048, 13.453], [8.639, 6.456, 15.807], [9.267, 9.659, 18.912]]}, "structure_after_r2SCAN": {"cell_angstrom": [10.5, 10.5, 30.0], "elements": "O O Si O Si Si Si O O O O Si O O O O O O O Si O Si O Si O Si Si O O Si O Si O O O O O Si O O Si O Si Si O O Si O O O O Si Si O O O Si O Si O O O O O O O O Si O Si Si O O O O O Hf O O Hf Hf Hf O O Hf O O O O O Hf O O Hf Hf Hf Hf O O O O O Hf O Hf O O O Hf O O O O O O O Hf Hf Hf Hf Hf O Hf Hf O O O O O O Hf O O Hf O O O Hf O O Hf O O O O O Dy Sr O Dy O O O O O O O Dy Dy Sr Dy Dy O", "tags": "1010111001001001011010101001001001000011101110100000010011100111011000101121211111112112222112121211112112212112222211111121211111112111122111111111111111111111111", "positions_angstrom": [[3.608, 1.292, 10.169], [4.858, 1.587, 7.836], [5.023, 6.921, 9.727], [4.294, 5.002, 6.915], [10.061, 1.216, 10.888], [2.334, 1.361, 11.192], [1.145, 5.433, 16.463], [9.667, 4.363, 6.319], [8.791, 8.791, 8.463], [1.041, 0.895, 10.336], [9.619, 6.216, 7.983], [8.195, 3.984, 6.94], [4.4, 6.045, 10.885], [8.882, 0.385, 5.368], [7.023, 5.058, 6.584], [9.716, 2.822, 10.537], [2.601, 3.229, 6.103], [1.917, 8.411, 11.513], [7.021, 2.524, 10.594], [2.325, 1.642, 6.204], [7.954, 6.224, 13.584], [7.65, 1.052, 6.214], [10.253, 4.612, 16.437], [9.894, 7.629, 8.719], [4.357, 8.894, 12.319], [5.708, 5.776, 7.172], [1.197, 8.036, 6.443], [6.264, 4.412, 12.889], [0.794, 8.129, 8.041], [0.125, 5.529, 6.889], [5.913, 8.13, 10.321], [8.999, 10.402, 8.468], [2.305, 1.253, 7.807], [10.293, 8.526, 12.928], [0.942, 1.291, 5.461], [7.701, 0.554, 7.766], [5.988, 5.991, 8.759], [3.509, 1.893, 8.714], [6.071, 0.094, 11.025], [6.846, 8.756, 12.793], [0.487, 7.63, 11.722], [0.524, 9.231, 5.591], [5.829, 9.097, 11.619], [2.812, 9.256, 12.571], [9.927, 1.005, 12.435], [8.339, 3.732, 8.537], [2.594, 3.62, 14.463], [3.242, 3.494, 8.723], [4.696, 9.592, 7.28], [5.389, 7.23, 6.51], [7.774, 2.646, 6.161], [4.857, 0.524, 6.579], [4.173, 8.086, 7.188], [8.242, 4.817, 11.117], [3.883, 7.493, 8.681], [3.593, 0.827, 5.595], [8.241, 3.494, 10.145], [2.594, 0.361, 12.409], [7.825, 4.863, 12.76], [1.544, 5.079, 7.549], [6.196, 0.616, 5.68], [7.166, 1.323, 13.106], [2.142, 2.928, 11.503], [10.137, 7.595, 10.322], [0.556, 6.672, 5.822], [9.037, 0.35, 10.004], [0.698, 6.117, 12.188], [10.387, 0.167, 5.948], [2.803, 8.039, 6.327], [2.924, 4.26, 7.318], [6.327, 1.52, 11.748], [10.269, 0.291, 7.558], [5.286, 2.789, 21.187], [8.866, 1.063, 21.646], [6.327, 4.512, 22.636], [6.232, 8.131, 18.78], [2.052, 6.258, 23.613], [8.842, 7.18, 17.791], [7.494, 2.937, 15.758], [2.046, 6.351, 19.735], [2.465, 9.691, 19.686], [4.065, 4.046, 17.232], [3.494, 1.066, 19.949], [9.155, 1.574, 17.63], [9.737, 1.009, 23.391], [0.648, 9.83, 16.399], [7.381, 10.432, 20.086], [6.325, 1.011, 22.644], [8.523, 2.759, 23.738], [3.382, 8.01, 23.574], [7.215, 6.264, 22.018], [2.804, 2.7, 21.774], [2.439, 8.954, 14.124], [2.052, 9.755, 23.617], [4.324, 7.942, 21.764], [7.216, 2.76, 22.018], [2.03, 2.544, 19.711], [8.521, 6.254, 23.733], [3.512, 2.372, 14.923], [10.503, 2.998, 19.666], [7.832, 6.208, 20.039], [0.736, 6.746, 15.562], [9.739, 4.51, 23.378], [0.978, 8.211, 19.624], [7.223, 2.504, 17.661], [3.378, 1.007, 23.564], [0.301, 2.751, 22.675], [2.931, 4.453, 19.973], [7.216, 9.761, 22.021], [8.7, 4.422, 21.639], [5.268, 6.213, 21.225], [8.521, 9.755, 23.744], [0.3, 6.257, 22.677], [0.299, 9.755, 22.686], [6.325, 8.011, 22.645], [1.012, 4.504, 24.451], [4.24, 4.492, 21.701], [4.334, 1.057, 21.789], [0.612, 8.578, 14.907], [9.422, 1.049, 19.655], [6.683, 6.316, 18.139], [10.52, 5.885, 19.814], [9.737, 8.01, 23.387], [9.085, 4.438, 19.626], [3.38, 4.511, 23.563], [9.113, 0.636, 15.128], [3.444, 7.848, 19.905], [8.76, 8.136, 21.542], [6.978, 0.174, 17.347], [0.965, 0.652, 19.7], [8.979, 10.058, 16.815], [5.219, 9.729, 21.059], [1.012, 1.01, 24.46], [5.793, 9.941, 18.831], [3.809, 9.834, 18.149], [2.385, 4.6, 15.786], [2.821, 9.721, 21.737], [2.051, 2.756, 23.611], [1.011, 8.004, 24.458], [7.829, 2.654, 19.846], [9.496, 7.749, 19.555], [2.773, 6.274, 21.766], [5.262, 2.443, 17.476], [5.005, 5.324, 18.351], [5.006, 4.534, 15.584], [8.963, 3.863, 13.406], [9.587, 2.713, 15.231], [5.464, 6.538, 14.151], [1.062, 3.182, 14.121], [5.716, 2.837, 14.442], [3.268, 4.564, 13.343], [6.707, 6.68, 16.21], [1.925, 5.893, 17.786], [9.038, 8.584, 15.295], [7.839, 4.475, 17.997], [4.966, 2.201, 12.275], [2.487, 2.714, 17.818], [4.136, 4.05, 11.506], [0.358, 4.065, 12.231], [2.778, 0.664, 16.455], [8.535, 10.022, 13.364], [8.743, 6.38, 15.692], [9.426, 9.674, 18.783]]}, "notes_on_the_results": {"known_limit": "Where our DFT code holds a lanthanide's 4f shell in the core, it uses pslibrary's PAW files with an added f projector. That projector was set by agreement with VASP, so a repeat in VASP isn't wholly independent. "}, "run_times": ["melt and quench of 2 cells with the learned potential PET-MAD, 64 runs (163 atoms): 3,008 to 5,317 s each on 4 vCPUs (AMD EPYC, Intel Xeon).", "r²SCAN relaxation in our DFT code, 128 runs (163 atoms): 132 to 800 s each on 16 vCPUs (AMD EPYC, Intel Xeon).", "HSE06 single point in our DFT code, 4 runs (163 atoms): 485 to 1,202 s each on 16 vCPUs (AMD EPYC, Intel Xeon)."]}